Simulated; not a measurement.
{"series": "Core levels after a step on α-cristobalite SiO₂(101) with 4.9 single silanols per nm²: first Mo(NtBu)₂(NMe₂)₂ binds at O–H and loses NMe₂ as HNMe₂; and in this step HY replaces the grafted group's NMe₂ with Y, releasing HNMe₂", "what_changes": "the molecule HY", "about": "These values are gathered from the members' own records, and the series may have further members that aren't given here. A pair of members is compared in the methods that have both. The methods disagree on it if two put it in opposite orders, each by more than any stated margin, and it's otherwise too close to tell if one is within that margin. Signs are counted likewise. A percentage is null where the mean size is within the margin. Agreement between methods doesn't show that they're right.", "quantities": [{"quantity": "Mo 3d5/2 binding energy from the clean face's vacuum level, in eV", "methods_and_checks": ["Plane-wave PAW DFT in VASP 6.6.1, as the difference of total energies with and without a core hole, corrected on a surface for the hole's periodic images. Each functional takes the same structure, which r²SCAN+rVV10 in our DFT code relaxed, mostly from a learned potential's proposal. Each element's binding energies are tied to one measured line, so the functionals' agreement on their size shows little, and it's their changes between members that test them. The runs have a frozen core, and on our test molecules r²SCAN's 2p shifts of Al, Si, P and S were on average 6 to 7% larger than all-electron PySCF's, by up to 0.6 eV, and some metals' were off by as large a share or more. A small shift whose initial- and final-state parts nearly cancel can be off by a larger one. A member with unlike atoms of an element gives the sort that its note names. Unless the quantity names an element, that atom can be of another element from one member to the next, as the one that binds comes first. Outside metals each face has its own zero, its vacuum level, so a change of binding energy between faces includes that of their potentials, and spectra wouldn't show it as it stands. Members can differ in their site and coverage, and their own records have the known errors."], "members": [{"member": "H₂O", "note": "3d5/2 of Mo in C8H19MoN2O, bonded to 2 N and O, and to O of the surface; its sort is unchecked against measurements", "r²SCAN": 236.79, "HSE06": 237.39, "PBEsol": 236.39}, {"member": "H₂S", "note": "3d5/2 of Mo in C8H19MoN2S, bonded to 2 N and S, and to O of the surface; its sort is unchecked against measurements", "r²SCAN": 236.26, "HSE06": 236.82, "PBEsol": 235.88}, {"member": "NH₃", "note": "3d5/2 of Mo in C8H20MoN3, bonded to 3 N, and to O of the surface; its sort is unchecked against measurements", "r²SCAN": 236.52, "HSE06": 237.1, "PBEsol": 236.14}], "agreement": {"margin": 0.1, "all methods": {"on_each_member's_sign": {"agree": 3, "disagree": 0}, "on_each_pair's_order": {"agree": 3, "disagree": 0}}, "HSE06 against r²SCAN": {"on_each_member's_sign": {"agree": 3, "disagree": 0}, "on_each_pair's_order": {"agree": 3, "disagree": 0}, "mean_difference": 0.58, "mean_absolute_difference_as_percent_of_the_mean_size": 0.2, "mean_absolute_difference_in_changes_between_members_as_percent_of_their_mean_size": 7.5}, "PBEsol against r²SCAN": {"on_each_member's_sign": {"agree": 3, "disagree": 0}, "on_each_pair's_order": {"agree": 3, "disagree": 0}, "mean_difference": -0.387, "mean_absolute_difference_as_percent_of_the_mean_size": 0.2, "mean_absolute_difference_in_changes_between_members_as_percent_of_their_mean_size": 3.8}}}, {"quantity": "N 1s binding energy from the clean face's vacuum level, in eV", "methods_and_checks": ["Plane-wave PAW DFT in VASP 6.6.1, as the difference of total energies with and without a core hole, corrected on a surface for the hole's periodic images. Each functional takes the same structure, which r²SCAN+rVV10 in our DFT code relaxed, mostly from a learned potential's proposal. Each element's binding energies are tied to one measured line, so the functionals' agreement on their size shows little, and it's their changes between members that test them. The runs have a frozen core, and on our test molecules r²SCAN's 2p shifts of Al, Si, P and S were on average 6 to 7% larger than all-electron PySCF's, by up to 0.6 eV, and some metals' were off by as large a share or more. A small shift whose initial- and final-state parts nearly cancel can be off by a larger one. A member with unlike atoms of an element gives the sort that its note names. Unless the quantity names an element, that atom can be of another element from one member to the next, as the one that binds comes first. Outside metals each face has its own zero, its vacuum level, so a change of binding energy between faces includes that of their potentials, and spectra wouldn't show it as it stands. Members can differ in their site and coverage, and their own records have the known errors."], "members": [{"member": "H₂O", "note": "1s of N in C8H19MoN2O, bonded to C and Mo; the mean of 1 at 402.93 and 1 at 403.48 in r²SCAN; its sort is unchecked against measurements", "r²SCAN": 403.2, "HSE06": 403.35, "PBEsol": 403.36}, {"member": "H₂S", "note": "1s of N in C8H19MoN2S, bonded to C and Mo; its sort is unchecked against measurements", "r²SCAN": 402.98, "HSE06": 403.11, "PBEsol": 403.13}, {"member": "NH₃", "note": "1s of N in C8H20MoN3, bonded to 2 H and Mo; its sort is unchecked against measurements", "r²SCAN": 404.09, "HSE06": 404.14, "PBEsol": 404.14}], "agreement": {"margin": 0.1, "all methods": {"on_each_member's_sign": {"agree": 3, "disagree": 0}, "on_each_pair's_order": {"agree": 3, "disagree": 0}}, "HSE06 against r²SCAN": {"on_each_member's_sign": {"agree": 3, "disagree": 0}, "on_each_pair's_order": {"agree": 3, "disagree": 0}, "mean_difference": 0.11, "mean_absolute_difference_as_percent_of_the_mean_size": 0.0, "mean_absolute_difference_in_changes_between_members_as_percent_of_their_mean_size": 9.0}, "PBEsol against r²SCAN": {"on_each_member's_sign": {"agree": 3, "disagree": 0}, "on_each_pair's_order": {"agree": 3, "disagree": 0}, "mean_difference": 0.12, "mean_absolute_difference_as_percent_of_the_mean_size": 0.0, "mean_absolute_difference_in_changes_between_members_as_percent_of_their_mean_size": 9.9}}}, {"quantity": "C 1s binding energy from the clean face's vacuum level, in eV", "methods_and_checks": ["Plane-wave PAW DFT in VASP 6.6.1, as the difference of total energies with and without a core hole, corrected on a surface for the hole's periodic images. Each functional takes the same structure, which r²SCAN+rVV10 in our DFT code relaxed, mostly from a learned potential's proposal. Each element's binding energies are tied to one measured line, so the functionals' agreement on their size shows little, and it's their changes between members that test them. The runs have a frozen core, and on our test molecules r²SCAN's 2p shifts of Al, Si, P and S were on average 6 to 7% larger than all-electron PySCF's, by up to 0.6 eV, and some metals' were off by as large a share or more. A small shift whose initial- and final-state parts nearly cancel can be off by a larger one. A member with unlike atoms of an element gives the sort that its note names. Unless the quantity names an element, that atom can be of another element from one member to the next, as the one that binds comes first. Outside metals each face has its own zero, its vacuum level, so a change of binding energy between faces includes that of their potentials, and spectra wouldn't show it as it stands. Members can differ in their site and coverage, and their own records have the known errors."], "members": [{"member": "H₂O", "note": "1s of C in C8H19MoN2O, bonded to N and 3 C; its sort is unchecked against measurements", "r²SCAN": 291.41, "HSE06": 291.53, "PBEsol": 291.49}, {"member": "H₂S", "note": "1s of C in C8H19MoN2S, bonded to N and 3 C; its sort is unchecked against measurements", "r²SCAN": 291.31, "HSE06": 291.42, "PBEsol": 291.39}, {"member": "NH₃", "note": "1s of C in C8H20MoN3, bonded to N and 3 C; its sort is unchecked against measurements", "r²SCAN": 291.46, "HSE06": 291.57, "PBEsol": 291.55}], "agreement": {"margin": 0.1, "all methods": {"on_each_member's_sign": {"agree": 3, "disagree": 0}, "on_each_pair's_order": {"agree": 1, "disagree": 0, "too_close_to_tell": 2}}, "HSE06 against r²SCAN": {"on_each_member's_sign": {"agree": 3, "disagree": 0}, "on_each_pair's_order": {"agree": 1, "disagree": 0, "too_close_to_tell": 2}, "mean_difference": 0.113, "mean_absolute_difference_as_percent_of_the_mean_size": 0.0, "mean_absolute_difference_in_changes_between_members_as_percent_of_their_mean_size": null}, "PBEsol against r²SCAN": {"on_each_member's_sign": {"agree": 3, "disagree": 0}, "on_each_pair's_order": {"agree": 1, "disagree": 0, "too_close_to_tell": 2}, "mean_difference": 0.0833, "mean_absolute_difference_as_percent_of_the_mean_size": 0.0, "mean_absolute_difference_in_changes_between_members_as_percent_of_their_mean_size": null}}}, {"quantity": "shift from the substrate's own line, of a surface atom that the species has changed, in eV", "methods_and_checks": ["Plane-wave PAW DFT in VASP 6.6.1, as the difference of total energies with and without a core hole, corrected on a surface for the hole's periodic images. Each functional takes the same structure, which r²SCAN+rVV10 in our DFT code relaxed, mostly from a learned potential's proposal. Each element's binding energies are tied to one measured line, so the functionals' agreement on their size shows little, and it's their changes between members that test them. The runs have a frozen core, and on our test molecules r²SCAN's 2p shifts of Al, Si, P and S were on average 6 to 7% larger than all-electron PySCF's, by up to 0.6 eV, and some metals' were off by as large a share or more. A small shift whose initial- and final-state parts nearly cancel can be off by a larger one. A member with unlike atoms of an element gives the sort that its note names. Unless the quantity names an element, that atom can be of another element from one member to the next, as the one that binds comes first. Outside metals each face has its own zero, its vacuum level, so a change of binding energy between faces includes that of their potentials, and spectra wouldn't show it as it stands. Members can differ in their site and coverage, and their own records have the known errors."], "members": [{"member": "H₂O", "note": "1s of surface O bonded to Si, and to Mo of the species; its sort is unchecked against measurements", "r²SCAN": -1.1, "HSE06": -1.09, "PBEsol": -1.02}, {"member": "H₂S", "note": "1s of surface O bonded to Si, and to Mo of the species; its sort is unchecked against measurements", "r²SCAN": -1.21, "HSE06": -1.21, "PBEsol": -1.14}, {"member": "NH₃", "note": "1s of surface O bonded to Si, and to Mo of the species; its sort is unchecked against measurements", "r²SCAN": -1.25, "HSE06": -1.24, "PBEsol": -1.17}], "agreement": {"margin": 0.1, "all methods": {"on_each_member's_sign": {"agree": 3, "disagree": 0}, "on_each_pair's_order": {"agree": 2, "disagree": 0, "too_close_to_tell": 1}}, "HSE06 against r²SCAN": {"on_each_member's_sign": {"agree": 3, "disagree": 0}, "on_each_pair's_order": {"agree": 2, "disagree": 0, "too_close_to_tell": 1}, "mean_difference": 0.00667, "mean_absolute_difference_as_percent_of_the_mean_size": 0.6, "mean_absolute_difference_in_changes_between_members_as_percent_of_their_mean_size": null}, "PBEsol against r²SCAN": {"on_each_member's_sign": {"agree": 3, "disagree": 0}, "on_each_pair's_order": {"agree": 2, "disagree": 0, "too_close_to_tell": 1}, "mean_difference": 0.0767, "mean_absolute_difference_as_percent_of_the_mean_size": 6.5, "mean_absolute_difference_in_changes_between_members_as_percent_of_their_mean_size": null}}}]}